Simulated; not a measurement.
{"material": "amorphous As₂₇Ge₁₉Te₄₀Se₁₄", "nominal_atomic_percent": {"As": 27.0, "Ge": 19.0, "Se": 14.0, "Te": 40.0}, "how_its_cells_were_made": "A learned potential (a NEP) cooled 6 melts of about 100 atoms (starting temperature 1200 K) at 0.7 K/ps, under 0.3 GPa, and another, PET-MAD, annealed them. VASP, in r²SCAN+rVV10 without spin, then relaxed each glass's atoms and volume at 0 K. The melts were cooled under a load, which was chosen to bring six trial glasses near their measured densities. So fast a quench leaves more disorder than a real glass has, and the composition may really crystallise or unmix.", "cell": "Number 1 of 6. One cell's values scatter about the glass's.", "atoms_in_the_cell": {"As": 26, "Ge": 19, "Se": 14, "Te": 39}, "structure": {"method": "A learned potential's quench, last relaxed in r²SCAN+rVV10 by our DFT code.", "cubic_cell_side_angstrom": 14.51, "positions_angstrom": {"As": [[10.75, 11.74, 0.4], [12.1, 4.16, 10.24], [13.41, 10.19, 7.14], [11.57, 2.59, 3.81], [10.64, 5.15, 14.31], [5.06, 12.69, 11.25], [3.57, 11.26, 12.67], [2.95, 11.96, 3.89], [13.67, 3.1, 14.44], [0.24, 13.08, 6.13], [1.21, 11.11, 7.3], [11.83, 12.27, 12.73], [9.29, 9.95, 13.95], [5.47, 0.47, 4.68], [4.96, 1.95, 10.95], [0.98, 1.57, 13.63], [2.56, 4.29, 12.75], [6.5, 8.51, 7.67], [10.12, 12.54, 6.88], [12.45, 0.55, 2.72], [1.0, 7.93, 11.13], [4.72, 5.51, 12.46], [13.43, 7.56, 9.76], [5.98, 2.49, 3.3], [6.58, 13.68, 2.89], [10.63, 3.91, 8.14]], "Ge": [[0.29, 9.63, 12.82], [11.91, 5.74, 1.85], [3.67, 3.41, 3.21], [8.63, 6.57, 0.29], [9.12, 10.24, 7.27], [1.03, 13.62, 14.01], [11.67, 7.65, 4.71], [3.11, 14.46, 4.18], [4.87, 4.57, 6.65], [4.98, 5.95, 0.41], [11.86, 1.57, 0.53], [3.96, 8.58, 7.65], [10.25, 14.04, 3.16], [1.63, 9.69, 5.26], [7.97, 6.51, 7.33], [6.12, 8.87, 13.34], [1.66, 11.49, 1.73], [11.63, 0.36, 6.8], [12.36, 9.34, 2.76]], "Se": [[14.11, 12.57, 1.05], [10.4, 5.86, 3.71], [7.03, 5.14, 1.39], [7.74, 7.21, 12.66], [4.36, 0.15, 12.48], [3.11, 5.21, 1.69], [13.52, 7.46, 1.76], [9.21, 8.59, 1.47], [2.89, 4.22, 5.31], [3.13, 13.1, 0.45], [5.16, 8.27, 0.92], [14.44, 10.42, 3.73], [7.1, 10.97, 13.87], [13.33, 6.17, 5.71]], "Te": [[6.16, 3.36, 12.85], [2.05, 0.4, 6.51], [12.23, 9.46, 13.06], [12.75, 10.12, 9.7], [3.74, 13.39, 9.04], [7.63, 13.57, 6.43], [9.17, 1.28, 4.74], [8.1, 14.13, 11.96], [2.07, 3.25, 10.31], [10.67, 11.77, 4.43], [5.18, 11.49, 2.68], [11.59, 6.56, 11.24], [13.8, 3.92, 2.45], [7.22, 9.76, 5.5], [8.33, 4.74, 9.21], [1.81, 9.18, 0.39], [6.79, 5.64, 5.17], [5.87, 1.04, 1.11], [10.37, 7.8, 7.12], [4.47, 9.05, 11.32], [5.26, 2.19, 7.49], [7.17, 1.25, 9.63], [9.85, 12.26, 10.89], [13.99, 1.41, 11.52], [7.84, 9.81, 9.54], [13.53, 13.65, 8.35], [10.43, 1.44, 8.95], [1.98, 1.56, 2.47], [4.06, 6.05, 8.6], [11.45, 0.61, 12.65], [5.26, 11.96, 7.25], [1.16, 11.96, 11.73], [0.75, 6.15, 13.02], [0.31, 7.9, 6.85], [3.83, 8.29, 4.93], [9.63, 2.94, 0.78], [9.09, 13.73, 0.8], [13.09, 2.42, 5.95], [14.44, 4.62, 9.06]]}}, "density": {"method": "The volume that VASP's r²SCAN+rVV10 gave after the learned potential's quench.", "known_error": "It was about 4% under the measured density in 32 chalcogenide glasses and films.", "g_per_cm3": 5.11}, "thermal_conductivity": {"method": "Calculated by the harmonic theory of Allen and Feldman, in r²SCAN+rVV10 without spin, by our plane-wave PAW DFT code. That relaxed the cell's atoms again at its volume, to 0.003 eV/Å, and found its force constants by perturbation theory, at 300 eV and Γ. They were interpolated to 4×4×4 wavevectors, with the long-ranged forces of the Born charges. A mode's diffusivity sums its couplings to the others by the heat flux, and we gave that sum's delta function a Gaussian's standard deviation of 0.35 meV, which is four spacings of the lower half of the modes. The modes have Bose–Einstein statistics, and the structure is frozen at every temperature. Anharmonicity, the long free paths of sound waves, any electrons' heat and a film's interfaces are left out.", "known_error": "It usually reads low, and it failed its check on changes. For about 35 chalcogenide glasses and films at room temperature, it gave a median of about 0.75 of the measured value, and 0.6 to 1.15 for eight in ten. Most bulk selenides read about 0.7, as did Ge₂Sb₂Te₅, the best-measured film, while one laboratory's films and two Te-rich glasses mostly read high. It followed the changes among bulk Ge–Ga–Se glasses, but among like tellurides it did worse than assuming none. Other temperatures are unchecked, and many such glasses soften or crystallise below 600 K.", "at_300_k_w_per_m_k": 0.15, "along_x_y_and_z_at_300_k_w_per_m_k": [0.14, 0.181, 0.128], "by_temperature_w_per_m_k": {"100 K": 0.138, "150 K": 0.145, "200 K": 0.148, "250 K": 0.149, "300 K": 0.15, "400 K": 0.15, "500 K": 0.151, "600 K": 0.151}}, "dielectric_response": {"method": "Perturbation theory in r²SCAN+rVV10 by our DFT code, on one shifted k-point, with the ions' part from the harmonic modes at Γ. One soft mode can dominate that part in a cell.", "known_error": "These weren't checked against measurements, and defect levels in a quenched cell's gap can inflate them. In 99 chalcogenide cells the electronic constant was a median 6% above that of a method in VASP, and the static one 9%. In this cell, the program warned that the k-points may be too few for this response.", "electronic_dielectric_constant": 16.1, "static_dielectric_constant": 32.0, "mean_born_charges_e": {"As": 0.74, "Ge": 2.24, "Se": -1.83, "Te": -0.93}}, "run_times": ["r²SCAN+rVV10 relaxation, perturbation theory with a field and Allen–Feldman sums in our DFT code (98 atoms): 1,040 s on 16 vCPUs (AMD EPYC)."]}